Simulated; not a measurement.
{"formula": "LaAs5", "space_group": "P2_1/m", "property": "elastic stiffness", "method": {"name": "r²SCAN, from the stresses under strains of about 1% with the atoms relaxed, at 0 K", "program": "dft", "known_error": "In our tests of r²SCAN on semiconductors and insulators without moments, the bulk modulus was typically 6% from the measured one (167 crystals), and the shear modulus 4%, mostly too high (57). The strained cells have tetrahedra with Blöchl's correction."}, "notes": ["The constants are the independent ones, in Voigt's notation, with x along a and y in the plane of a and b.", "The first three moduli are a polycrystal's, as Hill's means of Reuss's and Voigt's bounds, and they give the sound speeds and the Debye temperature. The hydrostatic bulk modulus is a single crystal's, in the limit of zero pressure. The minimum conductivity is Cahill's estimate of what vibrations alone would carry in the same solid fully disordered, at high temperature, and isn't the crystal's.", "An elastically stable crystal can still have unstable vibrations."], "caution": "The crystal's structure or ground state is in some doubt; see the notes after the results.", "values": {"bulk_modulus_GPa": 51.6, "shear_modulus_GPa": 28.2, "young_modulus_GPa": 71.5, "poisson_ratio": 0.27, "elastically_stable": true, "elastic_constants_GPa": {"C11": 71.4, "C12": 36.7, "C13": 34.9, "C22": 135, "C23": 17.5, "C33": 109, "C44": 19.3, "C55": 28.1, "C66": 29.4, "C15": -11.3, "C25": -1.1, "C35": -18.2, "C46": 1.5}, "density_g_per_cm3": 5.83, "hydrostatic_bulk_modulus_GPa": 48.3, "bulk_modulus_bounds_GPa": [48.3, 54.8], "shear_modulus_bounds_GPa": [25.9, 30.4], "universal_anisotropy_index": 1.0, "bulk_over_shear_modulus": 1.83, "young_moduli_along_x_y_z_GPa": [51.5, 115, 85.6], "linear_compressibilities_along_x_y_z_per_TPa": [10.1, 3.86, 6.78], "longitudinal_sound_speed_km_per_s": 3.91, "transverse_sound_speed_km_per_s": 2.2, "mean_sound_speed_km_per_s": 2.45, "debye_temperature_K": 251, "minimum_lattice_thermal_conductivity_W_per_m_K": 0.55}, "structure": {"cell": {"a": 4.908, "b": 10.414, "c": 6.022, "beta": 108.11}, "sites": [["La", "2e", 0.1354, 0.25, 0.4166], ["As", "2e", 0.2571, 0.25, 0.9398], ["As", "4f", 0.2789, 0.5561, 0.3909], ["As", "4f", 0.3579, 0.5937, 0.0138]], "relaxed_in": "r²SCAN", "starting_structure": "a calculated one, made by putting other elements into a structure from the Materials Project or the Crystallography Open Database and relaxing it with the learned potential PET-OMat"}, "ground_state": {"method": "r²SCAN", "program": "dft", "energy_above_hull_meV_per_atom": 27, "magnetic_order": "none"}, "notes_on_the_results": {"notes": ["The remaining notes are on the crystal's structure and ground state.", "In r²SCAN, a gap as narrow as this crystal's is often half the real one, or less."]}, "run_times": {"this_property": ["r²SCAN relaxation in a fixed cell for the elastic constants, 9 runs (12 atoms, 1,078 k-points): from 84 s to 3.2 min (both of those: 5 steps) on 16 vCPUs (Intel Xeon), summing to 18 min.", "r²SCAN single point for the elastic constants (12 atoms, 1,078 k-points): 53 s on 16 vCPUs (Intel Xeon).", "Together these used 5.0 vCPU-hours."]}}